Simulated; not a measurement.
{"material": "amorphous Al₆₃Ge₂₀Si₁₇ oxide", "family": "silicate glasses and oxynitrides", "design": {"base": "Al", "second": "Si", "second_percent": 17, "third": "Ge", "third_percent": 20, "fourth": null, "fourth_percent": 0, "nitrogen": 0}, "nominal_atomic_percent": {"Al": 23.46, "Ge": 7.45, "O": 62.76, "Si": 6.33}, "method": "One cell of this glass, which learned potentials quenched from the melt and DFT then relaxed. One cell's values scatter about the glass's. Springs kept the hot anions from pairing. So fast a quench leaves more disorder than a real glass has, and the composition may really crystallise or unmix. VASP then calculated the cells in r²SCAN+rVV10 at one k-point, without spin. A cell counts as relaxed if no force is over 0.15 eV/Å. A learned potential proposes how the ions follow a strain or a field, and directions in which it slides are pinned. That can leave one cell's modulus a fifth too high. The moduli are Voigt's averages, an upper bound. Neighbours are counted within 1.32 times the cation's usual distance to its three nearest anions, and their means are over the cations. The mean bond length averages each kind of bond's median. The formation energy is from the elements' crystals and molecules, whose runs had their own cutoff and k-meshes, with no correction. The electrons' responses are plain r²SCAN's. The spectrum is of independent electrons on a finer mesh, with the empty bands raised by HSE06's shift. Tauc's line is fitted where α is 30,000 to 100,000 per cm, and no gap is given where it ends well below the cells' lowest transitions. The index is at 633 nm, from ε∞ in a finite field, with that spectrum's dispersion.", "check_against_measurements": {"summary": "Against measurements on dense films and bulk glasses of oxides and oxynitrides, this method's mean error, and its root-mean-square error in a change, were: density 1% low and 5% (45 cases); Young's modulus 18% low and 21% (29 cases); index 1% high and 3% (34 cases); dielectric constant κ 3% low and 37% (76 cases); Tauc gap 13% low and 23% (31 cases, and 1 with no value). Over amorphous materials of all sorts, they were 1% high and 2% for 50 bond lengths, and 1% high and 13% for 53 coordination numbers. No formation energy or thermal conductivity was compared.", "properties": {"density": {"bar": "met", "least_change_taken_as_resolved": "12%"}, "Young's modulus": {"bar": "missed, with an error in a change of 21% (23% among films), against a bar of 11% and 64% for predicting no change", "least_change_taken_as_resolved": "26%"}, "refractive index": {"bar": "missed, with an error in a change of 4.1% among films, against a bar of 3.5% and 19% for predicting no change", "least_change_taken_as_resolved": "7%"}, "dielectric constant κ": {"bar": "missed, with an error in a change of 37% (45% among films), against a bar of 15% and 90% for predicting no change", "least_change_taken_as_resolved": "57%"}, "Tauc gap": {"bar": "missed, with an error in a change of 23%, against a bar of 9% and 39% for predicting no change", "least_change_taken_as_resolved": "26%"}, "mean bond length": {"bar": "missed, with an error in a change of 2.7% among films, against a bar of 2% and 22% for predicting no change", "least_change_taken_as_resolved": "4%"}, "mean coordination number": {"bar": "missed, with an error in a change of 13% (15% among films), against a bar of 10% and 69% for predicting no change", "least_change_taken_as_resolved": "17%"}}}, "atoms_in_the_cell": {"Al": 24, "Ge": 7, "O": 64, "Si": 7}, "density_g_per_cm3": 3.355, "youngs_modulus_gpa": 127.552, "mean_coordination": 4.421, "mean_bond_length_angstrom": 1.776, "formation_energy_ev_per_atom": -2.846, "static_dielectric_constant": 7.663, "refractive_index": 1.674, "tauc_gap_ev": 5.031, "bulk_modulus_gpa": 89.821, "shear_modulus_gpa": 50.483, "electronic_dielectric_constant": 2.758, "hse06_gap_between_levels_at_gamma_ev": 4.748, "failures": [], "structure_from_the_learned_potential": {"cubic_cell_side_angstrom": 10.575, "positions_angstrom": {"Al": [[7.767, 2.736, 3.284], [7.686, 6.758, 0.137], [7.564, 8.433, 8.409], [4.621, 3.242, 8.204], [0.933, 0.007, 2.327], [4.064, 0.091, 2.026], [3.378, 8.112, 1.574], [2.071, 10.188, 6.559], [6.677, 8.825, 1.908], [2.908, 5.908, 3.146], [4.628, 2.998, 2.891], [0.006, 7.105, 2.273], [1.649, 3.694, 8.959], [2.78, 9.888, 9.677], [8.572, 5.809, 5.928], [5.858, 3.996, 5.463], [4.15, 8.943, 4.278], [4.477, 9.166, 6.938], [8.226, 6.144, 3.16], [0.909, 3.085, 1.389], [0.204, 1.066, 10.066], [4.199, 1.335, 5.342], [3.096, 5.213, 6.373], [0.675, 4.8, 4.276]], "Ge": [[3.551, 4.828, 0.522], [9.71, 2.453, 6.068], [1.744, 2.183, 4.494], [6.044, 6.913, 5.944], [7.546, 3.3, 7.714], [10.559, 8.373, 9.966], [4.689, 7.284, 9.35]], "O": [[3.479, 2.503, 4.102], [0.668, 3.274, 5.525], [6.16, 9.661, 8.206], [5.464, 8.435, 5.409], [7.359, 9.396, 3.368], [2.483, 9.7, 1.956], [4.024, 4.498, 2.253], [7.149, 7.089, 1.802], [9.844, 6.389, 6.916], [0.959, 1.342, 1.139], [1.927, 6.357, 6.813], [8.685, 2.355, 4.695], [0.606, 8.03, 0.972], [10.166, 0.936, 6.707], [7.211, 6.31, 4.673], [0.647, 9.279, 6.672], [9.443, 5.978, 1.576], [3.576, 7.544, 3.374], [9.098, 9.653, 5.166], [7.944, 4.331, 2.453], [6.204, 3.974, 8.507], [1.157, 2.065, 9.056], [7.867, 1.562, 2.052], [0.594, 4.981, 8.655], [4.904, 5.498, 5.849], [9.085, 0.918, 10.269], [4.75, 1.752, 1.699], [6.073, 3.188, 3.887], [3.821, 0.398, 0.083], [3.567, 8.348, 10.259], [9.281, 3.35, 7.549], [7.89, 5.046, 10.416], [4.283, 3.204, 10.183], [7.411, 4.344, 6.208], [0.918, 9.968, 9.828], [7.341, 7.059, 7.109], [1.146, 0.72, 3.881], [7.353, 9.818, 0.679], [3.156, 9.147, 5.681], [3.151, 9.938, 8.0], [8.833, 7.876, 9.832], [9.511, 5.251, 4.465], [3.072, 4.03, 7.8], [0.882, 7.55, 8.784], [4.909, 2.824, 6.33], [2.507, 1.265, 5.986], [6.418, 7.511, 9.682], [1.127, 6.137, 3.138], [6.506, 1.524, 10.43], [9.944, 9.896, 2.56], [4.886, 1.493, 8.649], [4.931, 9.072, 1.886], [9.322, 7.646, 3.415], [4.344, 5.639, 9.758], [4.32, 0.109, 3.843], [1.111, 3.406, 3.106], [5.155, 0.263, 6.384], [7.283, 1.554, 7.45], [1.98, 4.026, 0.257], [2.553, 4.968, 4.695], [9.912, 3.455, 0.787], [8.828, 9.448, 7.785], [2.985, 6.386, 1.317], [4.578, 7.502, 7.636]], "Si": [[7.776, 0.798, 0.625], [8.923, 9.26, 3.63], [8.814, 4.547, 1.043], [4.89, 1.686, 10.478], [5.991, 0.64, 7.743], [9.772, 9.919, 6.594], [0.628, 6.306, 7.755]]}}, "structure_relaxed_by_dft": {"cubic_cell_side_angstrom": 10.556, "positions_angstrom": {"Al": [[7.763, 2.728, 3.288], [7.673, 6.736, 0.142], [7.553, 8.412, 8.407], [4.609, 3.235, 8.185], [0.922, 0.006, 2.331], [4.054, 0.095, 2.017], [3.356, 8.097, 1.563], [2.062, 10.172, 6.541], [6.652, 8.804, 1.906], [2.903, 5.893, 3.133], [4.635, 2.998, 2.884], [10.551, 7.096, 2.269], [1.644, 3.682, 8.939], [2.769, 9.874, 9.649], [8.551, 5.813, 5.922], [5.861, 3.988, 5.457], [4.147, 8.929, 4.257], [4.467, 9.156, 6.91], [8.196, 6.131, 3.164], [0.913, 3.077, 1.39], [0.211, 1.06, 10.043], [4.205, 1.337, 5.326], [3.089, 5.187, 6.35], [0.668, 4.796, 4.268]], "Ge": [[3.548, 4.814, 0.509], [9.7, 2.451, 6.078], [1.748, 2.188, 4.496], [6.014, 6.904, 5.957], [7.539, 3.305, 7.728], [10.538, 8.358, 9.937], [4.676, 7.274, 9.324]], "O": [[3.485, 2.501, 4.087], [0.666, 3.289, 5.53], [6.153, 9.634, 8.192], [5.457, 8.427, 5.39], [7.323, 9.38, 3.368], [2.472, 9.685, 1.959], [4.033, 4.496, 2.244], [7.116, 7.069, 1.806], [9.823, 6.388, 6.913], [0.962, 1.333, 1.137], [1.935, 6.347, 6.791], [8.678, 2.344, 4.7], [0.597, 8.023, 0.969], [10.172, 0.93, 6.704], [7.179, 6.291, 4.674], [0.647, 9.243, 6.648], [9.407, 5.978, 1.562], [3.575, 7.524, 3.363], [9.061, 9.641, 5.171], [7.935, 4.318, 2.456], [6.182, 3.983, 8.497], [1.165, 2.051, 9.03], [7.855, 1.556, 2.052], [0.601, 4.981, 8.651], [4.89, 5.474, 5.845], [9.075, 0.916, 10.25], [4.739, 1.754, 1.686], [6.077, 3.182, 3.884], [3.803, 0.4, 0.079], [3.552, 8.339, 10.23], [9.28, 3.342, 7.572], [7.866, 5.023, 10.394], [4.278, 3.209, 10.16], [7.41, 4.335, 6.211], [0.919, 9.952, 9.799], [7.335, 7.053, 7.101], [1.137, 0.722, 3.883], [7.344, 9.79, 0.678], [3.15, 9.145, 5.652], [3.147, 9.919, 7.975], [8.815, 7.839, 9.809], [9.49, 5.25, 4.458], [3.059, 4.014, 7.777], [0.903, 7.539, 8.769], [4.91, 2.814, 6.32], [2.511, 1.268, 5.977], [6.402, 7.494, 9.673], [1.12, 6.122, 3.12], [6.5, 1.521, 10.407], [9.906, 9.893, 2.561], [4.876, 1.488, 8.636], [4.911, 9.054, 1.867], [9.291, 7.635, 3.412], [4.328, 5.625, 9.711], [4.325, 0.115, 3.828], [1.109, 3.397, 3.105], [5.155, 0.264, 6.371], [7.281, 1.555, 7.451], [1.972, 4.006, 0.252], [2.55, 4.952, 4.675], [9.902, 3.446, 0.785], [8.825, 9.433, 7.799], [2.973, 6.373, 1.299], [4.586, 7.488, 7.599]], "Si": [[7.767, 0.792, 0.625], [8.889, 9.247, 3.633], [8.798, 4.532, 1.041], [4.879, 1.685, 10.455], [5.988, 0.635, 7.733], [9.757, 9.897, 6.592], [0.636, 6.298, 7.736]]}}, "run_times": ["melt and quench on the learned potential PET-MAD-S 1.6 (with VASP's single points, to correct its pressure), 6 runs (102 atoms): 2,890 to 13,043 s each on 4 vCPUs (AMD EPYC, Intel Xeon).", "r²SCAN+rVV10 relaxation in VASP, 6 runs (102 atoms): 389 to 1,115 s each on 16 vCPUs (AMD EPYC, Intel Xeon).", "r²SCAN response to a field in VASP, 4 runs (102 atoms): 1,185 to 2,141 s each on 16 vCPUs (AMD EPYC).", "r²SCAN+rVV10 force constants in VASP, 4 runs (102 atoms): 765 to 1,463 s each on 16 vCPUs (AMD EPYC, Intel Xeon).", "r²SCAN+rVV10 elastic constants in VASP, 6 runs (102 atoms): 1,446 to 2,728 s each on 16 vCPUs (AMD EPYC, Intel Xeon).", "HSE06 levels in VASP, 4 runs (102 atoms): 139 to 187 s each on 16 vCPUs (AMD EPYC, Intel Xeon).", "r²SCAN optical spectrum in VASP, 4 runs (102 atoms): 473 to 659 s each on 16 vCPUs (AMD EPYC, Intel Xeon)."]}